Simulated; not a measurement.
{"formula": "V2CrIr9", "space_group": "P4/mmm", "property": "electric field gradients and quadrupole couplings", "method": {"name": "r²SCAN", "program": "dft", "known_error": "These runs use the DFT code's usual PAW data, as the ground state did."}, "notes": ["The gradients are for atoms at rest. Vzz is the tensor's principal value of largest size. A coupling is the size of eQVzz/h, for the isotope's tabulated quadrupole moment Q (Stone, IAEA, INDC(NDS)-0833, 2021). A site's number counts its element's sites in the structure's order.", "Spin–orbit coupling is left out, which can move the gradients at and beside Ir. In our tests it moved some heavy elements' by next to nothing, and Bi's in Bi₂Se₃ by over half.", "The gradients are those of the magnetic state, whose order, uneven filling of the orbitals or slight distortion can give a site a gradient or an asymmetry that the structure's symmetry forbids. Where it makes a site's atoms differ, the largest is given. An NQR line leaves out the hyperfine field of that order, which would split it.", "The remaining notes are on the crystal's structure and ground state.", "r²SCAN puts the magnetic metals Cr, Fe and Co too low in energy beside many of their compounds, so one that has been made can seem unstable, most of all where that element is among its competing phases.", "r²SCAN can give a metal moments that are too large, or that the real one lacks, and can choose the wrong order."], "caution": "Some of these results are doubtful; see the notes after them.", "structure": {"cell": {"a": 3.811, "c": 11.424}, "sites": [["V", "2g", 0, 0, 0.3317], ["Cr", "1a", 0, 0, 0], ["Ir", "1c", 0.5, 0.5, 0], ["Ir", "2e", 0, 0.5, 0.5], ["Ir", "2h", 0.5, 0.5, 0.3338], ["Ir", "4i", 0, 0.5, 0.1682]], "relaxed_in": "r²SCAN", "starting_structure": "a calculated one from the Alexandria database"}, "values": {"sites": {"V": {"Vzz_1e21_V_per_m2": 0.0}, "Cr": {"Vzz_1e21_V_per_m2": 1.11, "asymmetry": 0.0, "isotope": "53Cr", "quadrupole_coupling_size_MHz": 4.02, "highest_NQR_line_MHz": 2.01}, "Ir1": {"Vzz_1e21_V_per_m2": -3.13, "asymmetry": 0.0, "Vzz_axis": "along c", "isotope": "191Ir", "quadrupole_coupling_size_MHz": 61.9, "highest_NQR_line_MHz": 30.9}, "Ir2": {"Vzz_1e21_V_per_m2": -4.75, "asymmetry": 0.06, "Vzz_axis": "at right angles to c", "isotope": "191Ir", "quadrupole_coupling_size_MHz": 93.8, "highest_NQR_line_MHz": 46.9}, "Ir3": {"Vzz_1e21_V_per_m2": -5.16, "asymmetry": 0.0, "Vzz_axis": "along c", "isotope": "191Ir", "quadrupole_coupling_size_MHz": 102, "highest_NQR_line_MHz": 50.9}, "Ir4": {"Vzz_1e21_V_per_m2": -3.9, "asymmetry": 0.11, "Vzz_axis": "at right angles to c", "isotope": "191Ir", "quadrupole_coupling_size_MHz": 76.9, "highest_NQR_line_MHz": 38.5}}}, "ground_state": {"method": "r²SCAN", "program": "dft", "energy_above_hull_meV_per_atom": 19, "magnetic_order": "ferromagnetic"}, "notes_on_the_results": {"notes": ["By Löwdin's projections in the DFT code, Ir2's d orbitals hold 7.89 electrons, and dxy + dx²−y² − (dxz + dyz)/2 − dz² is +0.04, with z along the axis of Vzz; Ir3's d orbitals hold 7.88 electrons, and dxy + dx²−y² − (dxz + dyz)/2 − dz² is +0.04, with z along the axis of Vzz; Ir4's d orbitals hold 7.88 electrons, and dxy + dx²−y² − (dxz + dyz)/2 − dz² is +0.05, with z along the axis of Vzz. These counts move charge from anions to cations, so they compare only between sites with like neighbours, and to about 0.03 electron. A positive imbalance makes Vzz more positive, but uneven p orbitals, which aren't counted, often outweigh it.", "At V, Vzz is under 0.005 in size, and is counted as zero.", "The gradient at Ir1, Ir2, Ir3 and Ir4 is less sure than the known error says.", "At Cr, a coarser mesh of k-points may change the gradient by up to a quarter, or by 0.04 × 10²¹ V/m² where it is small."]}, "run_times": {"this_property": ["r²SCAN single point with electric field gradients (12 atoms, 1,152 k-points, spin-polarised): 78 s on 16 vCPUs (Intel Xeon).", "r²SCAN single point with electric field gradients on a coarser k-mesh as a check (12 atoms, 486 k-points, spin-polarised): 87 s on 4 vCPUs (Intel Xeon).", "r²SCAN single point (12 atoms, 648 k-points, spin-polarised): 18 s on 16 vCPUs (AMD EPYC).", "Together these used 31 vCPU-minutes."]}}